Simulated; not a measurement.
{"formula": "ScAsO3", "space_group": "C2/c", "property": "band gap", "method": {"name": "HSE06, without phonons or spin–orbit coupling, but for the values that name the coupling", "program": "dft", "known_error": "In our tests on crystals other than halides to which it gave 4 to 6 eV, HSE06 missed 14 measured band gaps by 0.4 eV on average, nearly always too narrow, and 28 edges of absorption by as much, either way."}, "notes": ["Coordinates of k are in the reciprocal axes of the conventional cell."], "caution": "The crystal's structure or ground state is in some doubt; see the notes after the results.", "values": {"band_gap_eV": 5.04, "gap_type": "direct", "valence_top_at": "zone-boundary point k = (1, 0, 0)", "conduction_bottom_at": "zone-boundary point k = (1, 0, 0)", "least_direct_gap_eV": 5.04, "band_gap_with_spin_orbit_eV": 5.04}, "structure": {"cell": {"a": 9.754, "b": 5.909, "c": 9.91, "beta": 106.75}, "sites": [["Sc", "4c", 0.25, 0.25, 0], ["Sc", "4e", 0, 0.2393, 0.25], ["As", "8f", 0.1546, 0.3842, 0.656], ["O", "8f", 0.089, 0.334, 0.0922], ["O", "8f", 0.1563, 0.4682, 0.8297], ["O", "8f", 0.1682, 0.0322, 0.3554]], "relaxed_in": "r²SCAN", "starting_structure": "a guess, made by putting other elements into another crystal's structure, and relaxing or resizing it with learned potentials"}, "ground_state": {"method": "r²SCAN", "program": "dft", "energy_above_hull_meV_per_atom": 34, "band_gap_eV": 4.07, "magnetic_order": "none"}, "notes_on_the_results": {"notes": ["The valence bands are as high at a point near k = (1, 0.2, 0), to within 0.01 eV.", "Spin–orbit coupling doesn't change the gap in r²SCAN on this structure, and so is taken not to change HSE06's.", "The remaining notes are on the crystal's structure and ground state.", "Another structure of this formula, one from Alexandria in space group R3m, lies 5 meV per atom below the crystal."]}, "run_times": {"this_property": ["HSE06 single point with band energies (20 atoms, 24 k-points, bands at 4 k-points): 27 s on 16 vCPUs (Intel Xeon).", "r²SCAN+SOC single point with band energies (20 atoms, 32 k-points, with a search for the band edges over many further k-points): 17 s on 16 vCPUs (AMD EPYC).", "Together these used 12 vCPU-minutes.", "Of these, the runs added for a study of the band edges with spin–orbit coupling (methods run: r²SCAN+SOC) used 4.5 vCPU-minutes.", "A calculation may also rest on runs that weren't added for it."]}}